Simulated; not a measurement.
{"formula": "Rb3K3HgBr8", "space_group": "R-3m", "property": "band gap", "method": {"name": "HSE06, without phonons or spin–orbit coupling, but for the values that name the coupling", "program": "dft", "known_error": "In our tests on 150 semiconductors to which it gave 1 to 4 eV, HSE06 missed the measured gap by 0.3 eV on average, and was up to about 1 eV too narrow in ionic ones."}, "notes": ["The change that spin–orbit coupling makes to the gap is from HSE06 made self-consistent with it.", "In our tests on 16 gaps under 4 eV, HSE06 with the coupling was 0.2 eV narrower than measured on average, and it can be 1 eV narrower in an ionic crystal.", "Coordinates of k are in the reciprocal axes of the conventional cell."], "structure": {"cell": {"a": 9.265, "c": 23.424}, "sites": [["Rb", "9d", 0.5, 0, 0.5], ["K", "9e", 0.5, 0, 0], ["Hg", "3a", 0, 0, 0], ["Br", "6c", 0, 0, 0.2545], ["Br", "18h", 0.1468, 0.8532, 0.0695]], "relaxed_in": "r²SCAN+rVV10", "starting_structure": "a calculated one from the Alexandria database"}, "values": {"band_gap_eV": 3.41, "gap_type": "indirect, but nearly direct", "valence_top_at": "zone-boundary point k = (0, 0.5, 1)", "conduction_bottom_at": "Γ", "least_direct_gap_eV": 3.43, "least_direct_gap_at": "Γ", "band_gap_with_spin_orbit_eV": 3.36, "least_direct_gap_with_spin_orbit_eV": 3.39}, "ground_state": {"method": "r²SCAN+rVV10", "program": "dft", "energy_above_hull_meV_per_atom": 35, "band_gap_eV": 2.69, "band_gap_with_spin_orbit_eV": 2.64, "magnetic_order": "none"}, "run_times": {"this_property": ["HSE06 single point with band energies, 2 runs (15 atoms): 17 s (9 k-points, bands at 1 k-point) and 37 s (16 k-points, bands at 2 k-points) on 16 vCPUs (Intel Xeon).", "HSE06+SOC single point with band energies (15 atoms, 9 k-points, bands at 1 k-point): 79 s on 32 vCPUs (Intel Xeon).", "Together these used 57 vCPU-minutes."]}}